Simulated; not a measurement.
{"fragment": "AlH2(N(CH3)2)", "formula": "AlC2H8N", "face": "IrAl(110)", "about": "Part of a network of reactions for the thermal atomic layer deposition of IrAl on itself. The slab was cut from the crystal at rev-vdW-DF2's lattice (a = 3.006 Å), and is 6.5 Å thick, with its lowest 50% of atoms held and Al and Ir outermost. In rev-vdW-DF2 it had the lowest surface energy, by only 1 to 3%, of 8 endings of 5 low-index faces that aren't polar, each in its smallest cell, at chemical potentials midway between those of the film's equilibria with its two neighbouring solids. In rev-vdW-DF2's tests of this slab with Cl, CO and an adatom, a finer k-mesh than the energies' moved an energy of adsorption by up to 0.04 eV (2.2%), a wider cell (where the site was the same) by 0.02 eV (1.0%), and more held layers by 0.08 eV (4.1%), where the percentages are of those energies' mean size.", "method": "Plane-wave PAW DFT. rev-vdW-DF2 made the structures and vibrations, from starts that learned potentials proposed, and r²SCAN+rVV10, optB88-vdW and RPBE are single points on those structures. optB88-vdW is close kin to rev-vdW-DF2, so their agreement shows little, and RPBE has no dispersion, so it binds large fragments too weakly. A star marks what is adsorbed. Each fragment is alone in its cell on a clean face, where a film that grows is crowded and rough. Energies are electronic, with no zero-point energy unless they say so. The slab is Al32Ir32, with its lowest 32 atoms held, in a cell of 1.02 nm² by 25 Å, with a dipole correction. Its k-mesh is 2×2 shifted for structures and 3×3 for energies, which are extrapolated from a Gaussian smearing of 0.2 eV. Each energy had a search for lower electronic states. rev-vdW-DF2's also tested for a magnet, and the other methods have spin only where it found one. Free molecules and solids were relaxed in rev-vdW-DF2 too, in cells and meshes of their own, and each method has one cutoff for them and the slab. Atoms count as bonded within 1.22 times the sum of their covalent radii plus 0.1 Å, and hollows of different stacking aren't told apart. Wavenumbers are with the slab held still, so by the reduced mass the stretch of a bond to one of its atoms is too low, by up to about half where that atom is much the lighter.", "search": "The learned potential PET-MAD relaxed 112 starts, which were made by docking it at random sites. It then tried 64 changes to the lowest. Another learned potential relaxed 144 more starts. DFT relaxed 6 of the proposed structures. Its state came from none of those searches' starts, but from a second search or a saddle's descent.", "known_errors": ["Against 9 binding energies of H, O and small molecules on Ru, Rh and Ir, derived from measurements, the mean absolute error was 0.33 eV (29% of the mean size) in rev-vdW-DF2, 0.49 (43%) in r²SCAN+rVV10, 0.33 (29%) in optB88-vdW and 0.29 (25%) in RPBE. In rev-vdW-DF2, all of them were too strong. RPBE's error is mostly that of NH₃ and two alkanes, which it binds too weakly or not at all. In rev-vdW-DF2, 7 differences between them of over 0.2 eV (0.61 on average) were 25% off, and 100% had the right sign. So rev-vdW-DF2 missed our pass mark (0.2 eV and 25%, with differences under 50% off and 85% right in sign). Trends between faces are barely tested. No measured case had a halogen, a precursor or a large ligand, or was on Mo or a compound.", "In all 26 whole reactions that were checked against tabulated enthalpies (of metal halides, carbonyls and RuO₄), all four methods put the way from the gaseous precursor to the film too far uphill, by a mean 1.6 to 1.9 eV a molecule (47% to 57% of the mean size). Their spread doesn't show this error, and how it's shared among the steps is unknown.", "A random 75 early fragments were searched again, about three times as hard and from another seed. In rev-vdW-DF2 that found a state over 0.1 eV lower (3% of a mean formation energy) in 6 of them, by at most 0.8 eV. The larger ones among them had had about 50 to 65 starts on PET-MAD, where later ones have 112."], "first_starts_that_became_something_else_on_PET-MAD": {"AlH(N(CH3)2)* + H*": 46, "Al(N(CH3)2)* + 2 H*": 37}, "adsorption_energy_eV": {"reaction": "AlH2(N(CH3)2)(g) → AlH2(N(CH3)2)*", "rev-vdW-DF2": -3.66, "r²SCAN+rVV10": -4.28, "optB88-vdW": -3.47, "RPBE": -3.04, "range": "1.24 eV, 34% of their mean size (0.81 eV without RPBE)", "signs": "agree"}, "formation_energy_eV": {"reaction": "Al(solid) + 2 CH4(g) + NH3(g) → AlH2(N(CH3)2)* + 1.5 H2(g)", "rev-vdW-DF2": -1.29, "r²SCAN+rVV10": -1.54, "optB88-vdW": -1.32, "RPBE": -0.28, "range": "1.26 eV, 114% of their mean size (0.25 eV without RPBE)", "signs": "agree"}, "desorption": {"about": "Whole, by detailed balance with an ideal gas, assuming that every collision sticks with no barrier, on 15 sites a nm². It may react sooner. The adsorbate's atoms vibrate harmonically on a rigid slab, with imaginary modes and those under 50 cm⁻¹ raised to that, which understates the entropy of what is loosely bound.", "°C": [200, 300, 400], "rev-vdW-DF2_zero_point_change_on_adsorbing_eV": 0.04, "free_energy_of_adsorption_at_10_Pa_eV": {"rev-vdW-DF2": [-2.38, -2.13, -1.89], "r²SCAN+rVV10": [-3.01, -2.76, -2.51], "optB88-vdW": [-2.2, -1.95, -1.7], "RPBE": [-1.77, -1.51, -1.27]}, "log10_rate_constant_per_s": {"rev-vdW-DF2": [-21.4, -14.8, -10.2], "r²SCAN+rVV10": [-28.0, -20.3, -14.9], "optB88-vdW": [-19.4, -13.2, -8.8], "RPBE": [-14.8, -9.4, -5.6], "range": [13.2, 10.9, 9.3], "range_without_RPBE": [8.6, 7.1, 6.1]}}, "in_rev-vdW-DF2": {"bonded": "Al to 2 Al and 2 Ir; H to 1 Ir (×2)", "bonds_to_the_slab_Å": {"Al1–Ir(s)": [2.44, 2.44], "Al1–Al(s)": [2.79, 3.12], "H11–Ir(s)": [1.65], "H12–Ir(s)": [1.65]}, "own_bonds_Å": {"Al1–N6": 1.77, "C2–N6": 1.46, "N6–C7": 1.46}, "bader_charge_e": 0.91, "bader_charges_e": {"Al1": 2.11, "C2": 0.35, "N6": -1.43, "C7": 0.35}, "work_function_eV": {"clean": 5.22, "with_it": 4.42}, "d_band_centre_of_the_bonded_atoms_when_clean_eV": -1.69, "largest_move_of_a_slab_atom_Å": 0.2, "wavenumbers_cm-1": "38 57 65 132 179 188 190 231 287 292 339 344 391 583 588 673 985 1054 1078 1126 1152 1268 1400 1424 1424 1432 1450 1470 1919 1922 2876 2880 2912 2921 2993 2994", "poses_and_their_eV_above_it_on_the_structures_mesh": [["Al to 2 Al and 2 Ir; H to 1 Ir (×2)", 0.0], ["Al to 2 Al and 2 Ir; N to 1 Al; H to 1 Ir", 0.03]], "structure_Å": "Al1 0.00 0.00 1.82; C2 0.58 1.07 4.40; H3 -0.17 1.64 4.98; H4 1.12 1.78 3.76; H5 1.30 0.63 5.11; N6 -0.07 0.04 3.59; C7 -0.82 -0.91 4.39; H8 -0.16 -1.44 5.11; H9 -1.61 -0.40 4.98; H10 -1.31 -1.66 3.76; H11 1.72 1.12 1.45; H12 -0.48 -1.99 1.45; Al(s) -1.64 1.16 -0.12; Al(s) 2.00 -1.41 -0.12; Ir(s) 1.06 1.14 -0.06; Ir(s) -0.72 -1.38 -0.06"}, "run_times": ["a search for a fragment's poses with the learned potential PET-MAD (76 atoms): 307 s on 16 vCPUs (AMD EPYC).", "relaxations with a learned potential, and not DFT (76 atoms): 21 s on one shared H100.", "rev-vdW-DF2 relaxation of a slab, 7 runs (64 to 76 atoms): 18 to 164 s each on 16 vCPUs (AMD EPYC).", "rev-vdW-DF2 single point on a slab, with a search for lower electronic states, 4 runs (64 to 76 atoms): 13 to 501 s each on 16 vCPUs (AMD EPYC, Intel Xeon).", "r²SCAN+rVV10 single point on a slab, with a search for lower electronic states, 2 runs (64 to 76 atoms): 79 to 238 s each on 16 vCPUs (AMD EPYC, Intel Xeon).", "optB88-vdW single point on a slab, with a search for lower electronic states, 2 runs (64 to 76 atoms): 30 to 110 s each on 16 vCPUs (AMD EPYC, Intel Xeon).", "RPBE single point on a slab, with a search for lower electronic states, 2 runs (64 to 76 atoms): 19 to 45 s each on 16 vCPUs (AMD EPYC).", "rev-vdW-DF2 force constants of an adsorbate by finite differences in the DFT code, 2 runs (76 atoms): 737 to 1,746 s each on 16 vCPUs (AMD EPYC, Intel Xeon)."]}